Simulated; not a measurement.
{"material": "amorphous Si₆₆Ge₂₈Ca₆ oxide", "family": "silicate glasses and oxynitrides", "design": {"base": "Si", "second": "Ge", "second_percent": 28, "third": "Ca", "third_percent": 6, "fourth": null, "fourth_percent": 0, "nitrogen": 0}, "nominal_atomic_percent": {"Ca": 2.04, "Ge": 9.52, "O": 65.99, "Si": 22.45}, "method": "The learned potential PET-MAD-S 1.6 cooled 6 melts of about 100 atoms (starting temperature 4100 to 4300 K) at 91 to 96 K/ps, with its pressure corrected to DFT's, to 45% of their starting temperature, and then to 300 K in a few ps. r²SCAN+rVV10 then relaxed each glass's atoms and volume at 0 K. Springs kept the hot anions from pairing. So fast a quench leaves more disorder than a real glass has, and the composition may really crystallise or unmix. VASP then calculated the cells in r²SCAN+rVV10 at one k-point, without spin. A cell counts as relaxed if no force is over 0.15 eV/Å. A learned potential proposes how the ions follow a strain or a field, and directions in which it slides are pinned. That can leave one cell's modulus a fifth too high. The moduli are Voigt's averages, an upper bound. Neighbours are counted within 1.32 times the cation's usual distance to its three nearest anions, and their means are over the cations. The mean bond length averages each kind of bond's median. The formation energy is from the elements' crystals and molecules, whose runs had their own cutoff and k-meshes, with no correction. The electrons' responses are plain r²SCAN's. The spectrum is of independent electrons on a finer mesh, with the empty bands raised by HSE06's shift. Tauc's line is fitted where α is 30,000 to 200,000 per cm, and no gap is given where it ends well below the cells' lowest transitions. The index is at 633 nm, from ε∞ in a finite field, with that spectrum's dispersion.", "check_against_measurements": {"summary": "Against measurements on dense films and bulk glasses of oxides and oxynitrides, this method's mean error, and its root-mean-square error in a change, were: density 1% low and 5% (45 cases); Young's modulus 18% low and 21% (29 cases); index 1% high and 3% (34 cases); dielectric constant κ 3% low and 37% (76 cases); Tauc gap 13% low and 23% (31 cases, and 1 with no value). Over amorphous materials of all sorts, they were 1% high and 2% for 50 bond lengths, and 1% high and 13% for 53 coordination numbers. No formation energy or thermal conductivity was compared.", "properties": {"density": {"bar": "met", "least_change_taken_as_resolved": "12%"}, "Young's modulus": {"bar": "missed, with an error in a change of 21% (23% among films), against a bar of 11% and 64% for predicting no change", "least_change_taken_as_resolved": "26%"}, "refractive index": {"bar": "missed, with an error in a change of 4.1% among films, against a bar of 3.5% and 19% for predicting no change", "least_change_taken_as_resolved": "7%"}, "dielectric constant κ": {"bar": "missed, with an error in a change of 37% (45% among films), against a bar of 15% and 90% for predicting no change", "least_change_taken_as_resolved": "57%"}, "Tauc gap": {"bar": "missed, with an error in a change of 23%, against a bar of 9% and 39% for predicting no change", "least_change_taken_as_resolved": "26%"}, "mean bond length": {"bar": "missed, with an error in a change of 2.7% among films, against a bar of 2% and 22% for predicting no change", "least_change_taken_as_resolved": "4%"}, "mean coordination number": {"bar": "missed, with an error in a change of 13% (15% among films), against a bar of 10% and 69% for predicting no change", "least_change_taken_as_resolved": "17%"}}}, "density_g_per_cm3": {"mean": 2.682, "standard_error": 0.046, "cells": 6}, "youngs_modulus_gpa": {"mean": 62.008, "standard_error": 2.995, "cells": 6}, "refractive_index": {"mean": 1.519, "standard_error": 0.015, "cells": 4}, "static_dielectric_constant": {"mean": 4.749, "standard_error": 0.107, "cells": 4}, "tauc_gap_ev": {"mean": 5.87, "standard_error": 0.13, "cells": 4}, "mean_coordination": {"mean": 4.127, "standard_error": 0.032, "cells": 6}, "mean_bond_length_angstrom": {"mean": 1.722, "standard_error": 0.006, "cells": 6}, "formation_energy_ev_per_atom": {"mean": -2.63, "standard_error": 0.009, "cells": 6}, "reuss_lower_bound_on_youngs_modulus_gpa": 55.794, "neighbours": {"Ca": {"O": {"number": 5.75, "median_distance_angstrom": 2.417}}, "Ge": {"O": {"number": 4.053, "median_distance_angstrom": 1.746}}, "O": {"Ca": {"number": 0.174, "median_distance_angstrom": 2.417}, "Ge": {"number": 0.583, "median_distance_angstrom": 1.746}, "Si": {"number": 1.369, "median_distance_angstrom": 1.623}}, "Si": {"O": {"number": 4.015, "median_distance_angstrom": 1.623}}}, "spectrum": {"note": "Near and below the gap it includes the defect states that so fast a quench leaves.", "photon_energy_ev": [4.9, 5.4, 5.9, 6.4, 6.9, 7.4, 7.9, 8.4, 8.9], "epsilon_2": [0.002, 0.011, 0.025, 0.08, 0.188, 0.408, 0.582, 0.81, 0.823]}, "notes_on_the_results": {"remarks": ["HSE06's highest filled and lowest empty levels at Γ, which may be a defect's, lie 4.98, 5.42, 5.16, 4.31 eV apart in the cells. It puts the six levels on each side of the gap 1.28 eV further apart, on average, than r²SCAN does.", "Tauc's line is fitted to the cells' mean r²SCAN spectrum of independent electrons, raised by that much, where α is 30,000 to 200,000 cm⁻¹. α first reaches 10,000 cm⁻¹ at 6.10 eV and 100,000 cm⁻¹ at 7.55 eV.", "The cells' own indices are 1.481, 1.510, 1.532, 1.551, and those cells' mean density is 2.674 g/cm³."]}, "run_times": ["melt and quench on the learned potential PET-MAD-S 1.6 (with VASP's single points, to correct its pressure), 6 runs (97 to 103 atoms): 7,987 to 11,046 s each on 4 vCPUs (AMD EPYC).", "r²SCAN+rVV10 relaxation in VASP, 6 runs (97 to 103 atoms): 788 to 1,250 s each on 16 vCPUs (AMD EPYC, Intel Xeon).", "r²SCAN response to a field in VASP, 4 runs (97 to 103 atoms): 1,914 to 2,520 s each on 16 vCPUs (AMD EPYC).", "r²SCAN+rVV10 force constants in VASP, 4 runs (97 to 103 atoms): 1,339 to 1,993 s each on 16 vCPUs (AMD EPYC).", "r²SCAN+rVV10 elastic constants in VASP, 6 runs (97 to 103 atoms): 1,820 to 2,894 s each on 16 vCPUs (AMD EPYC, Intel Xeon).", "HSE06 levels in VASP, 4 runs (97 to 103 atoms): 187 to 328 s each on 16 vCPUs (AMD EPYC, Intel Xeon).", "r²SCAN optical spectrum in VASP, 4 runs (97 to 103 atoms): 857 to 1,186 s each on 16 vCPUs (AMD EPYC, Intel Xeon).", "r²SCAN response to a field in VASP (again, by damped steps, as the Born charges had missed their sum rule), 2 runs (97 atoms): 2,378 to 4,440 s each on 16 vCPUs (AMD EPYC)."]}